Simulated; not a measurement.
{"formula": "BaCaSe2", "space_group": "P4/nmm", "property": "spin–orbit splittings at the band edges", "method": {"name": "r²SCAN with spin–orbit coupling", "program": "dft", "known_error": "In our tests on 11 semiconductors with no atom heavier than tellurium, r²SCAN's split-off energies were typically 5% under the measured ones (in Carrier and Wei, arXiv:cond-mat/0403409), while its gaps are usually too narrow, and its spin splittings have had only one test against measurement (Sakano et al., arXiv:1205.3005)."}, "notes": ["The bands, and so the gap, were made self-consistent with spin–orbit coupling, with no atom moved.", "The crystal has an inversion, which with time reversal keeps every level twofold, so no band's spins are split.", "The remaining notes are on the crystal's structure and ground state.", "The gap in r²SCAN+rVV10 is typically 20 to 30% too narrow, by our tests."], "caution": "Some of these results are doubtful; see the notes after them.", "values": {"r²SCAN_gap_without_the_coupling_eV": 2.27, "r²SCAN_gap_with_the_coupling_eV": 2.14, "valence_top_at": "Γ", "conduction_bottom_at": "Γ", "valence_spin_splitting_meV": 0, "valence_spin_splitting_coefficient_α_eV_Å": 0, "conduction_spin_splitting_meV": 0, "conduction_spin_splitting_coefficient_α_eV_Å": 0}, "structure": {"origin_choice": 2, "cell": {"a": 4.486, "c": 12.464}, "sites": [["Ba", "2c", 0.25, 0.25, 0.1318], ["Ca", "2c", 0.25, 0.25, 0.6178], ["Se", "2c", 0.25, 0.25, 0.3866], ["Se", "2c", 0.25, 0.25, 0.8605]], "relaxed_in": "r²SCAN+rVV10", "starting_structure": "a calculated one from the Open Quantum Materials Database"}, "ground_state": {"method": "r²SCAN+rVV10", "program": "dft", "energy_above_hull_meV_per_atom": 78, "magnetic_order": "none"}, "notes_on_the_results": {"notes": ["Without the coupling, the valence edge at Γ has three levels within 49 meV. With it, the second pair of levels there lies 31 meV lower than the first, and the third 217 meV lower. The closest fit to one threefold level has a split-off energy of 197 meV. That doesn't count as a value, since without the coupling another level lies only 199 meV beyond them, and may be among those pairs.", "Without the coupling, the conduction edge isn't a threefold level that lies clear of the other bands, so it gets no split-off energy."]}, "run_times": {"this_property": ["r²SCAN single point, 2 runs (8 atoms): 4 s (36 k-points) and 13 s (144 k-points) on 4 vCPUs.", "r²SCAN single point with band energies, 2 runs (8 atoms, 36 k-points): 13 s (bands at 11 k-points) and 18 s (bands at 42 k-points) on 4 vCPUs (Intel Xeon).", "r²SCAN+SOC single point with band energies (8 atoms, 36 k-points, with a search for the band edges over many further k-points): 13 s on 16 vCPUs (AMD EPYC).", "Together these used 6.7 vCPU-minutes."]}}